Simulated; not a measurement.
{"material": "P-3m1 Ag₂F(10-10) on I4/mcm Zr₂Si(001)", "family": "joints between two conductors", "design": {"substrate": "Zr2Si", "film": "Ag2F", "fit": 1}, "method": "One abrupt interface between two stoichiometric slabs in vacuum, at 0 K, with the film strained to the substrate. Each crystal was relaxed beforehand in r²SCAN+rVV10 in VASP. The learned potential PET-MAD ranked its faces and endings, and with D3 chose the arrangement, and but for a ferromagnet set the film's thinning and inner displacements and each slab's far face, which DFT holds as they are. r²SCAN+rVV10 in our DFT code (PAW, 480 eV, dipole correction) relaxed up to 6 Å on each side of the interface, and the same atoms of each slab alone, for up to three pairs of endings. The values are those of the pair with the highest work of separation less what its two cuts cost in the potential.", "check_against_measurements": {"summary": "The works were compared with published values for 30 pairs. The 6 pairs of solid elements, whose values rest on estimated surface energies, were 0.27 J/m² off (root mean square), but the 24 of a metal on a carbide, nitride or boride, mostly measured as liquid drops and then raised by 28% (the median by which the solid metals' calculated surface energies exceed their liquids' measured surface tensions), were 1.3 J/m² too high on average, and their differences hardly beat predicting none (1.15 against 1.26 J/m²). The work functions of 41 faces, nearly all of elements, were 0.31 eV off, and 0.11 eV too low on average. Works between other compounds, and the distance, are unchecked. About a fifth of the library was added after this comparison: most of its magnets, ordered alloys and semimetals, every crystal of over 24 atoms, and those with Pr, Nd or a noble gas.", "properties": {"work of separation": {"bar": "missed, with an error in a change of 1.18 J/m², against a bar of 0.45 and 1.44 for predicting no change", "least_change_taken_as_resolved": "1.45 J/m²"}, "contact potential": {"bar": "missed, with an error in a change of 0.41 eV, against a bar of 0.30 and 0.82 for predicting no change", "least_change_taken_as_resolved": "0.45 eV"}}}, "warnings": ["Nothing tests whether the two crystals would react, or whether this interface could be grown. Other faces, endings or oxygen contents can give very different values."], "caution": "Some of these results are doubtful; see the notes after them.", "substrate": {"formula": "Zr2Si", "space_group": "I4/mcm", "lattice_lengths_A": [6.619, 6.619, 5.284], "face": "(001)", "cells_in_the_ending": 1, "outer_planes_before_relaxing": "Zr₄, Si₂ at 1.3 Å, Zr₄ at 2.6 Å", "bare_work_function_eV": 4.11}, "film": {"formula": "Ag2F", "space_group": "P-3m1", "lattice_lengths_A": [2.97, 2.97, 5.714], "face": "(10-10)", "cells_in_the_ending": 1, "outer_planes_before_relaxing": "Ag, F at 0.9 Å, Ag at 1.7 Å, Ag at 2.6 Å", "bare_work_function_eV": 5.08}, "fit": "5 cells of Ag₂F(10-10) on 2 of Zr₂Si(001), with [1-21-3] along [100], in 87.6 Å² and 135 atoms; the film is strained by +3.6% and −0.3% in the plane and −1.9% along its normal", "values": {"work_of_separation_J_per_m2": 3.69, "shortest_distance_across_A": 2.15, "contact_potential_eV": 0.97}, "standard_errors": {}, "definitions": {"work_of_separation_J_per_m2": "The energy to part the interface into two relaxed slabs, with the film still strained.", "shortest_distance_across_A": "The shortest distance between an atom of the substrate and one of the film.", "contact_potential_eV": "The film's work function less the substrate's, on the bare faces that join."}, "search": ["the learned potential PET-MAD, with D3's dispersion, relaxed 32 placings of 3 pairs of endings, and has a work of separation of 3.73 J/m² for this one", "Zr₂Si ends, before relaxing and in one cell of its face, in Zr₄, Si₂ at 1.3 Å, Zr₄ at 2.6 Å", "Ag₂F ends, before relaxing and in one cell of its face, in Ag, F at 0.9 Å, Ag at 1.7 Å, Ag at 2.6 Å"], "other_endings": ["in the same DFT with Zr₂Si ending in Si, Zr₄ at 1.3 Å, Si₂ at 2.6 Å, which ranks 0.60 J/m² behind: contact potential +0.78 eV and work of separation 3.04 J/m²", "in the same DFT with Zr₂Si ending in Si₂, Zr₄ at 1.3 Å, Si₂ at 2.6 Å, which ranks 1.13 J/m² behind: contact potential +0.26 eV and work of separation 2.55 J/m²"], "bonding": "shortest distance across 2.15 Å (F–Zr, the film's atom first); contacts within 1.17 times their covalent radii and 0.7 Å of both atoms' shortest: F–Zr 14.8 per nm² at 2.15–2.38 Å, Ag–Zr 4.6 per nm² at 2.85–2.93 Å", "structure": {"cell_A": [[6.619, 0.0, 0.0], [0.0, 13.239, 0.0], [0.0, 0.0, 38.4]], "symbols": "Si Si Zr Zr Zr Zr Si Si Zr Zr Zr Zr Si Si Zr Zr Zr Zr Si Si Zr Zr Zr Zr Si Si Zr Zr Zr Zr Si Si Zr Zr Zr Zr Si Si Zr Zr Zr Zr Si Si Zr Zr Zr Zr Si Si Zr Zr Zr Zr Si Si Zr Zr Zr Zr Ag F Ag Ag F Ag Ag F Ag Ag F Ag Ag F Ag Ag F Ag Ag F Ag Ag F Ag Ag F Ag Ag F Ag Ag F Ag Ag F Ag Ag F Ag Ag F Ag Ag F Ag Ag F Ag Ag F Ag Ag F Ag Ag F Ag Ag F Ag Ag F Ag Ag F Ag Ag F Ag Ag F Ag Ag F Ag", "substrate_atoms": 60, "positions_from_the_learned_potential_A": [[6.62, 0.0, 6.63], [3.31, 3.31, 6.63], [2.22, 5.52, 7.74], [4.41, 1.1, 7.73], [1.09, 2.21, 7.73], [5.52, 4.41, 7.73], [3.31, 3.31, 9.08], [6.62, 0.0, 9.08], [5.58, 2.27, 10.36], [1.04, 4.35, 10.36], [4.35, 5.58, 10.36], [2.27, 1.04, 10.36], [0.0, 0.0, 11.7], [3.31, 3.31, 11.7], [2.27, 5.58, 13.02], [4.35, 1.04, 13.02], [1.04, 2.27, 13.02], [5.58, 4.35, 13.02], [3.31, 3.31, 14.34], [6.62, 13.23, 14.35], [5.6, 2.29, 15.67], [1.02, 4.34, 15.67], [4.37, 5.6, 15.64], [2.27, 1.03, 15.71], [6.57, 13.21, 16.92], [3.34, 3.36, 16.87], [2.25, 5.52, 18.18], [4.36, 1.14, 18.2], [1.2, 2.12, 18.34], [5.54, 4.42, 18.27], [6.62, 6.62, 6.63], [3.31, 9.93, 6.63], [2.22, 12.14, 7.74], [4.41, 7.72, 7.73], [1.09, 8.83, 7.73], [5.52, 11.03, 7.73], [3.31, 9.93, 9.08], [6.62, 6.62, 9.08], [5.58, 8.89, 10.36], [1.04, 10.97, 10.36], [4.35, 12.2, 10.36], [2.27, 7.66, 10.36], [0.0, 6.62, 11.7], [3.31, 9.93, 11.7], [2.27, 12.2, 13.02], [4.35, 7.66, 13.02], [1.04, 8.89, 13.02], [5.58, 10.97, 13.02], [3.3, 9.92, 14.34], [0.01, 6.63, 14.34], [5.57, 8.89, 15.69], [1.04, 10.96, 15.67], [4.32, 12.2, 15.66], [2.28, 7.65, 15.7], [0.0, 6.63, 16.99], [3.28, 9.93, 16.97], [2.2, 12.13, 18.33], [4.37, 7.77, 18.27], [1.11, 8.82, 18.32], [5.46, 10.99, 18.25], [2.89, 3.62, 31.59], [1.94, 5.75, 31.77], [5.26, 2.43, 30.67], [2.83, 1.99, 29.35], [1.78, 4.17, 28.9], [6.33, 3.54, 27.88], [3.66, 3.24, 26.97], [2.69, 5.31, 26.12], [5.73, 2.15, 25.37], [3.07, 1.84, 24.48], [2.1, 3.89, 23.43], [6.43, 3.4, 22.93], [3.77, 3.21, 21.97], [2.95, 2.19, 19.57], [5.8, 2.31, 20.44], [4.21, 6.27, 31.59], [3.27, 8.4, 31.77], [6.58, 5.08, 30.67], [4.16, 4.64, 29.35], [3.1, 6.81, 28.9], [1.03, 6.18, 27.88], [4.98, 5.89, 26.97], [4.01, 7.96, 26.12], [0.44, 4.8, 25.38], [4.39, 4.52, 24.49], [3.59, 6.61, 23.23], [1.26, 6.06, 22.91], [5.32, 5.72, 21.91], [4.19, 5.7, 19.41], [0.85, 4.6, 20.52], [5.53, 8.91, 31.59], [4.59, 11.05, 31.77], [1.28, 7.73, 30.67], [5.48, 7.29, 29.35], [4.43, 9.46, 28.9], [2.35, 8.83, 27.88], [6.31, 8.54, 26.97], [5.33, 10.61, 26.12], [1.79, 7.45, 25.37], [5.75, 7.13, 24.48], [5.01, 9.34, 23.33], [2.67, 8.74, 22.87], [0.02, 8.33, 21.98], [5.8, 8.96, 19.5], [2.11, 7.29, 20.53], [0.24, 11.56, 31.59], [5.92, 0.46, 31.77], [2.61, 10.38, 30.67], [0.18, 9.94, 29.35], [5.75, 12.11, 28.9], [3.68, 11.48, 27.88], [1.01, 11.18, 26.97], [0.04, 0.02, 26.12], [3.11, 10.11, 25.37], [0.49, 9.79, 24.49], [6.01, 11.94, 21.92], [3.88, 11.38, 22.91], [1.34, 10.96, 22.03], [0.68, 10.91, 19.42], [3.25, 9.89, 20.24], [1.56, 0.97, 31.59], [0.62, 3.11, 31.77], [3.93, 13.03, 30.67], [1.51, 12.58, 29.35], [0.46, 1.52, 28.9], [5.0, 0.89, 27.88], [2.34, 0.59, 26.97], [1.36, 2.66, 26.12], [4.43, 12.77, 25.35], [1.75, 12.43, 24.48], [0.72, 1.17, 23.33], [5.08, 0.82, 22.79], [2.47, 0.47, 21.99], [1.25, 0.34, 19.66], [4.35, 12.54, 20.39]], "relaxed_positions_A": [[6.62, 0.0, 6.63], [3.31, 3.31, 6.63], [2.22, 5.52, 7.74], [4.41, 1.1, 7.73], [1.09, 2.21, 7.73], [5.52, 4.41, 7.73], [3.31, 3.31, 9.08], [6.62, 0.0, 9.08], [5.58, 2.27, 10.36], [1.04, 4.35, 10.36], [4.35, 5.58, 10.36], [2.27, 1.04, 10.36], [0.0, 0.0, 11.7], [3.31, 3.31, 11.7], [2.27, 5.58, 13.02], [4.35, 1.04, 13.02], [1.04, 2.27, 13.02], [5.58, 4.35, 13.02], [3.31, 3.31, 14.34], [6.62, 13.23, 14.35], [5.6, 2.27, 15.68], [1.03, 4.35, 15.68], [4.38, 5.59, 15.64], [2.26, 1.03, 15.72], [6.57, 13.22, 16.96], [3.34, 3.36, 16.91], [2.28, 5.52, 18.22], [4.34, 1.14, 18.25], [1.18, 2.12, 18.39], [5.55, 4.42, 18.28], [6.62, 6.62, 6.63], [3.31, 9.93, 6.63], [2.22, 12.14, 7.74], [4.41, 7.72, 7.73], [1.09, 8.83, 7.73], [5.52, 11.03, 7.73], [3.31, 9.93, 9.08], [6.62, 6.62, 9.08], [5.58, 8.89, 10.36], [1.04, 10.97, 10.36], [4.35, 12.2, 10.36], [2.27, 7.66, 10.36], [0.0, 6.62, 11.7], [3.31, 9.93, 11.7], [2.27, 12.2, 13.02], [4.35, 7.66, 13.02], [1.04, 8.89, 13.02], [5.58, 10.97, 13.02], [3.3, 9.92, 14.33], [0.01, 6.63, 14.33], [5.57, 8.88, 15.67], [1.05, 10.96, 15.68], [4.33, 12.19, 15.67], [2.28, 7.66, 15.69], [0.02, 6.62, 17.02], [3.3, 9.92, 16.98], [2.2, 12.14, 18.33], [4.37, 7.74, 18.27], [1.1, 8.85, 18.29], [5.49, 10.97, 18.26], [2.89, 3.62, 31.62], [1.95, 5.75, 31.8], [5.26, 2.43, 30.7], [2.84, 1.99, 29.38], [1.79, 4.17, 28.93], [6.33, 3.53, 27.91], [3.67, 3.24, 27.0], [2.69, 5.31, 26.15], [5.72, 2.16, 25.4], [3.05, 1.85, 24.5], [2.09, 3.88, 23.56], [6.42, 3.42, 22.97], [3.72, 3.27, 22.0], [2.94, 2.12, 19.62], [5.79, 2.34, 20.49], [4.22, 6.27, 31.62], [3.28, 8.4, 31.8], [6.59, 5.08, 30.7], [4.16, 4.64, 29.38], [3.11, 6.81, 28.93], [1.04, 6.18, 27.91], [4.99, 5.89, 27.0], [4.02, 7.96, 26.15], [0.43, 4.8, 25.41], [4.39, 4.52, 24.52], [3.58, 6.63, 23.43], [1.25, 6.07, 22.94], [5.28, 5.73, 21.95], [4.23, 5.74, 19.43], [0.86, 4.61, 20.56], [5.54, 8.91, 31.62], [4.6, 11.05, 31.8], [1.29, 7.73, 30.7], [5.49, 7.29, 29.38], [4.43, 9.46, 28.93], [2.36, 8.83, 27.91], [6.32, 8.54, 27.0], [5.34, 10.61, 26.15], [1.78, 7.44, 25.4], [5.75, 7.15, 24.51], [4.99, 9.37, 23.42], [2.65, 8.74, 22.9], [-0.01, 8.35, 22.03], [5.79, 8.95, 19.49], [2.08, 7.3, 20.55], [0.25, 11.56, 31.62], [5.92, 0.46, 31.8], [2.62, 10.38, 30.7], [0.19, 9.94, 29.38], [5.76, 12.11, 28.93], [3.69, 11.48, 27.91], [1.02, 11.18, 27.0], [0.05, 0.02, 26.15], [3.11, 10.11, 25.41], [0.5, 9.79, 24.52], [6.03, 11.96, 22.0], [3.87, 11.41, 22.95], [1.34, 10.97, 22.07], [0.71, 10.88, 19.44], [3.26, 9.89, 20.3], [1.57, 0.97, 31.62], [0.63, 3.11, 31.8], [3.94, 13.02, 30.7], [1.52, 12.58, 29.38], [0.46, 1.52, 28.93], [5.01, 0.89, 27.91], [2.35, 0.59, 27.0], [1.37, 2.66, 26.15], [4.42, 12.79, 25.39], [1.76, 12.43, 24.51], [0.72, 1.15, 23.42], [5.06, 0.86, 22.83], [2.46, 0.49, 22.0], [1.28, 0.31, 19.69], [4.39, 12.54, 20.43]], "largest_force_eV_per_A": 0.02}, "notes_on_the_results": {"known_limit": "The crystals have begun to react or mix, which the values include, where atoms have lost at least half of their shortest bonds to their own crystal and are bonded to the other: 4 F of Ag₂F (from Ag to Zr) and 3 Ag of Ag₂F (from F to Zr). Where a line on other endings gives only their values, their warnings weren't printed. Such an ending may have a field, charge in its bands, next to no gap or rearranged atoms, as about half of those in a test of junctions did.", "warnings": ["The interface has rearranged, moving an atom of F in Ag₂F by 2.6 Å. The work includes that, and another search could end elsewhere."]}, "run_times": ["structure search with the learned potential PET-MAD and D3 (135 atoms): 360 s on 16 vCPUs (AMD EPYC).", "r²SCAN+rVV10 relaxation of a slab in our DFT code, 7 runs (60 to 135 atoms): 47 to 1,698 s each on 16 vCPUs (AMD EPYC, Intel Xeon).", "r²SCAN+rVV10 single point of a slab in our DFT code, 3 runs (135 atoms): 291 to 373 s each on 60 vCPUs (AMD EPYC, Intel Xeon).", "r²SCAN+rVV10 single point of a slab in our DFT code, 4 runs (60 to 75 atoms): 82 to 155 s each on 16 vCPUs (AMD EPYC, Intel Xeon)."]}